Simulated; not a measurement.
{"formula": "Ti6FeCo", "space_group": "Amm2", "property": "orbital make-up of the electronic states", "method": {"name": "r²SCAN, with Löwdin's projections of the states", "program": "our DFT code", "known_error": "In our tests on 61 crystals, our DFT code and VASP agreed within 0.05 eV on a centre and 1 point on a share nine times in ten, but another choice of orbitals often changes a share by 10 to 60% of itself, and typically moves a centre by 0.1 eV, or by 0.3 for an early metal's d and 0.7 for a metal's p."}, "notes": ["Our DFT code projects the states on free atoms' orbitals, made orthogonal by Löwdin's method, and our own script averages over energy, so counts and shares are approximate.", "A shell's centre is the mean energy of the middle 80% of its filled states, over all its element's atoms, and its marks are the means around their 10% and 90% points. Its count includes its share of the bonds, so a formally empty shell has one too.", "Energies are from the Fermi level, and states are counted down to −12 eV, or −17 for Ti 3d. A shell may have gaps between its marks, so its centre is a mean and needn't be a level. Weight in a distant band can pull a mark far out, and the centre too.", "Densities of states are of both spins, and are converged to about 5%, except beside narrow peaks and in dips. Those at the Fermi level are averaged over about 0.1 eV, so beside a steep edge they take in its tail.", "The rest of the states lies in shells that aren't named, such as most elements' outer s, or in no orbital, as between the atoms. Most metals' empty p shells aren't projected on, so their neighbours' counts and shares take in part of that weight.", "The remaining notes are on the crystal's structure and ground state.", "r²SCAN puts the magnetic metals Cr, Fe and Co too low in energy beside many of their compounds, so one that has been made can seem unstable, most of all where that element is among its competing phases.", "r²SCAN can give a metal moments that are too large, or that the real one lacks, and can choose the wrong order."], "structure": {"cell": {"a": 8.228, "b": 2.974, "c": 10.159}, "sites": [["Ti", "2a", 0, 0, 0], ["Ti", "2b", 0.5, 0, 0.1336], ["Ti", "4c", 0.1927, 0, 0.6992], ["Ti", "4c", 0.3069, 0, 0.4336], ["Fe", "2a", 0, 0, 0.3042], ["Co", "2b", 0.5, 0, 0.8318]], "relaxed_in": "r²SCAN", "starting_structure": "a calculated one from the Open Quantum Materials Database"}, "values": {"filled_shells": {"Ti 3d": {"electrons_per_atom": 2.9, "centre_eV": -1.51, "lower_mark_eV": -3.2, "upper_mark_eV": -0.3}, "Fe 3d": {"electrons_per_atom": 6.9, "centre_eV": -2.09, "lower_mark_eV": -3.2, "upper_mark_eV": -0.8}, "Co 3d": {"electrons_per_atom": 7.9, "centre_eV": -2.41, "lower_mark_eV": -3.3, "upper_mark_eV": -1.3}}, "states_at_the_fermi_level_per_eV_per_atom": 0.98, "mean_states_per_eV_per_atom_in_ranges_from_the_fermi_level": {"−1.5 to 0 eV": 1.15, "−0.3 to 0 eV": 1.12, "0 to 0.3 eV": 1.25, "0 to 1.5 eV": 1.24}, "shares_at_the_fermi_level_percent": {"Ti 3d": 72, "Co 3d": 7, "Fe 3d": 6, "the rest": 14}, "states_at_the_fermi_level_per_eV_per_atom_of_its_element": {"Ti 3d": 0.94, "Fe 3d": 0.5, "Co 3d": 0.59}}, "ground_state": {"method": "r²SCAN", "program": "our DFT code", "energy_above_hull_meV_per_atom": 90, "magnetic_order": "antiferromagnetic"}, "notes_on_the_results": {"notes": ["Within 1.5 eV of the Fermi level the density of states, per eV and atom and averaged over about 0.1 eV, is highest (1.73) at the upper end of that range. Within 1.5 eV of the Fermi level it is lowest (0.75) at −1.30 eV."]}, "run_times": {"this_property": ["Our DFT code, r²SCAN single point with density of states (16 atoms, 240 k-points, 1,232-point k-mesh for the density of states, spin-polarised): 6.7 min on 16 vCPUs (AMD EPYC)."]}}